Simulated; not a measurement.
{"formula": "C6H2BrF3", "space_group": "Pc", "property": "electric field gradients and quadrupole couplings", "method": {"name": "r²SCAN+rVV10", "program": "dft", "known_error": "In our tests on 74 crystals, 83 quadrupole couplings of various elements lay typically 10% from the measured ones, and within 25% four times in five, though small ones can be far off."}, "notes": ["The gradients are for atoms at rest. Vzz is the tensor's principal value of largest size. A coupling is the size of eQVzz/h, for the isotope's tabulated quadrupole moment Q (Stone, IAEA, INDC(NDS)-0833, 2021). A site's number counts its element's sites in the structure's order.", "Our tests had no ²H. Where water or a CH₃, NH₃ or NH₄ group turns, a measured coupling is an average, and can be far smaller.", "The remaining notes are on the crystal's structure and ground state.", "In a crystal of molecules, the gap in r²SCAN+rVV10 was typically 35 to 45% narrower than by G₀W₀ in our tests."], "caution": "Some of these results are doubtful; see the notes after them.", "values": {"sites": {"C1": {"Vzz_1e21_V_per_m2": -3.78, "asymmetry": 0.95}, "C2": {"Vzz_1e21_V_per_m2": 2.86, "asymmetry": 0.35}, "C3": {"Vzz_1e21_V_per_m2": 1.37, "asymmetry": 0.39}, "C4": {"Vzz_1e21_V_per_m2": -3.8, "asymmetry": 0.97}, "C5": {"Vzz_1e21_V_per_m2": -4.17, "asymmetry": 0.77}, "C6": {"Vzz_1e21_V_per_m2": 1.35, "asymmetry": 0.37}, "H1": {"Vzz_1e21_V_per_m2": 2.89, "asymmetry": 0.08, "isotope": "2H", "quadrupole_coupling_size_MHz": 0.2, "highest_NQR_line_MHz": 0.154}, "H2": {"Vzz_1e21_V_per_m2": 2.87, "asymmetry": 0.08, "isotope": "2H", "quadrupole_coupling_size_MHz": 0.198, "highest_NQR_line_MHz": 0.152}, "Br": {"Vzz_1e21_V_per_m2": 83.1, "asymmetry": 0.07, "Vzz_axis": "towards a neighbouring C", "isotope": "79Br", "quadrupole_coupling_size_MHz": 621, "highest_NQR_line_MHz": 310}, "F1": {"Vzz_1e21_V_per_m2": 27.8, "asymmetry": 0.2}, "F2": {"Vzz_1e21_V_per_m2": 27.8, "asymmetry": 0.2}, "F3": {"Vzz_1e21_V_per_m2": 27.9, "asymmetry": 0.19}}}, "structure": {"cell": {"a": 5.912, "b": 3.798, "c": 13.401, "beta": 97.59}, "sites": [["C", "2a", 0, 0.0709, 0], ["C", "2a", 0.0195, 0.1251, 0.8989], ["C", "2a", 0.1659, 0.176, 0.0767], ["C", "2a", 0.2162, 0.2921, 0.8767], ["C", "2a", 0.3574, 0.3391, 0.0491], ["C", "2a", 0.3881, 0.4013, 0.9501], ["H", "2a", 0.1452, 0.1298, 0.1545], ["H", "2a", 0.5383, 0.4679, 0.4302], ["Br", "2a", 0.796, 0.9675, 0.7963], ["F", "2a", 0.2409, 0.3493, 0.7801], ["F", "2a", 0.5215, 0.4425, 0.122], ["F", "2a", 0.8147, 0.0929, 0.5244]], "relaxed_in": "r²SCAN+rVV10", "starting_structure": "a measured one from the Crystallography Open Database"}, "ground_state": {"method": "r²SCAN+rVV10", "program": "dft", "energy_above_hull_meV_per_atom": 290, "magnetic_order": "none"}, "notes_on_the_results": {"notes": ["Among the atoms of Br, Vzz lies along 2 different directions.", "By Löwdin's projections, Br's p orbital along the axis of Vzz holds 1.14 electrons, and the two across it 1.94 each on average. These counts move charge from anions to cations, so they compare only between sites with like neighbours, and to about 0.03 electron. In our tests such counts followed large changes of a gradient, but not always those of about 10%.", "Where the asymmetry is near 1, Vzz's sign and axis say little.", "The remaining notes are on the crystal's structure and ground state.", "Its volume ends 5% smaller than in the measured structure from which it began. The calculation leaves out thermal and zero-point expansion."]}, "run_times": {"this_property": ["r²SCAN+rVV10 single point with electric field gradients (24 atoms, 120 k-points): 13 s on 16 vCPUs (AMD EPYC).", "r²SCAN+rVV10 single point (24 atoms, 120 k-points): 19 s on 16 vCPUs (AMD EPYC).", "Together these used 8.5 vCPU-minutes."]}}